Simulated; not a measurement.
{"formula": "TlNpPuO6", "space_group": "C2/m", "property": "Mössbauer parameters", "of": {"nucleus": "237Np"}, "method": {"name": "r²SCAN", "program": "dft", "known_error": "In our tests its isomer shifts missed 6 measured ones by 6 mm/s on average, of a range of 92."}, "notes": ["The parameters are for atoms at rest. They are calculated with harder PAW data than usual. Velocities are for the γ ray of 59.54 keV. They are calculated without the U, on the structure and in the magnetic order that r²SCAN+U gave. The coupling is eQVzz, for the ground level's tabulated quadrupole moment Q of +3886 mb (Stone, IAEA, INDC(NDS)-0833, 2021). A site's number counts its element's sites in the structure's order.", "The isomer shift is against NpAl₂, from the density at the nucleus by a straight line that is fitted to the measured shifts of 6 sites. So few sites, of which only one is in a metal, make the known error itself unsure. The one of Np(VI) was missed by 16 mm/s when it was left out of the fit. We haven't compared this nucleus's calculated couplings with measured ones.", "Spin–orbit coupling is left out, which can move the gradients at and beside Tl, Np and Pu. In our tests it moved some heavy elements' by next to nothing, and Bi's in Bi₂Se₃ by over half.", "The gradients are those of the magnetic state, whose order, uneven filling of the orbitals or slight distortion can give a site a gradient or an asymmetry that the structure's symmetry forbids.", "The line was fitted to shifts from −57 to +35 mm/s, so one outside that range may be further off.", "The remaining notes are on the crystal's structure and ground state.", "The ground state's moments on neptunium and plutonium are the spins alone, without the orbital moments that spin–orbit coupling brings. The real moments on neptunium and plutonium, and their order, may be quite different, or they may vanish.", "With spin–orbit coupling a gap in r²SCAN+U is usually too narrow, so it needn't be nearer the real one than the gap without.", "r²SCAN+U can choose the wrong magnetic order, or give one to a crystal that really has none."], "caution": "The crystal's structure or ground state is in some doubt; see the notes after the results.", "structure": {"cell": {"a": 13.689, "b": 7.811, "c": 7.934, "beta": 125.04}, "sites": [["Tl", "4i", 0.4508, 0, 0.7158], ["Np", "2a", 0, 0, 0], ["Np", "2c", 0, 0, 0.5], ["Pu", "4e", 0.25, 0.25, 0], ["O", "4i", 0.0621, 0, 0.2843], ["O", "4i", 0.3232, 0, 0.0884], ["O", "8j", 0.1162, 0.1794, 0.6708], ["O", "8j", 0.1219, 0.2014, 0.0506]], "relaxed_in": "r²SCAN+U (U = 1 eV on Np and 1 eV on Pu)", "starting_structure": "a calculated one from the Alexandria database"}, "values": {"sites": {"Np1": {"isomer_shift_mm_per_s": -59, "quadrupole_coupling_mm_per_s": null}, "Np2": {"isomer_shift_mm_per_s": -58, "quadrupole_coupling_mm_per_s": null}}, "mean_isomer_shift_mm_per_s": -58}, "ground_state": {"method": "r²SCAN+U", "program": "dft", "energy_above_hull_meV_per_atom": 149, "magnetic_order": "ferrimagnetic"}, "notes_on_the_results": {"notes": ["At Np1 the calculation gives a quadrupole coupling eQVzz of +90.21 mm/s, from Vzz = +46.1 towards a neighbouring O and η = 0.31, with Vzz in 10²¹ V/m².", "At Np2 the calculation gives a quadrupole coupling eQVzz of +9.94 mm/s, from Vzz = +5.08 at 52° to its shortest bond (to O) and η = 0.80, with Vzz in 10²¹ V/m².", "No quadrupole coupling is given as a value, since the f shell may be partly filled, and this calculation can't be relied on for which of its orbitals are filled.", "No hyperfine field is given, since at Np it usually comes mostly from the 5f electrons' orbital moment, which needs spin–orbit coupling.", "The remaining notes are on the crystal's structure and ground state.", "The crystal's relaxation began in space group Imma with 18 atoms in the primitive cell, and didn't keep that symmetry.", "The electrons with a U may settle in several states, and this is the lowest that a search found in this cell. An order of f orbitals can distort a crystal far more here than it really does."]}, "run_times": {"this_property": ["r²SCAN single point (18 atoms, 3×3×3 k-mesh, spin-polarised): 2.4 min on 4 vCPUs (Intel Xeon).", "r²SCAN single point (18 atoms, 120 k-points, spin-polarised): 66 s on 16 vCPUs (Intel Xeon).", "r²SCAN single point with electric field gradients (18 atoms, 120 k-points, spin-polarised, 800 eV cutoff): 3.3 min on 16 vCPUs (Intel Xeon).", "Together these used 80 vCPU-minutes."]}}